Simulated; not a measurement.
{"formula": "V12Au3Ge", "space_group": "Pmmm", "property": "Bader charges", "method": {"name": "r²SCAN, with Bader's analysis of the density", "program": "our DFT code", "known_error": "In our tests on over 100 crystals, our DFT code's and VASP's mean charges of an element differed by 0.01 e in the median, and by about 0.3 e at most, in perchlorates, where our DFT code's match a calculation with all the electrons."}, "notes": ["Sites are numbered by element in the order of the structure's list, and are given only where an element's atoms differ by 0.05 e or more.", "A Bader charge is not an oxidation state: in a salt it's usually smaller, and in an alloy it also counts how the atoms share the space.", "Our own script averages the atoms' charges, and gives any maximum of the density on a bond between two like atoms of a non-metal or metalloid to those atoms.", "Electrons between the atoms, as in an electride, count as an atom's unless the density has a maximum there.", "The values leave out spin–orbit coupling.", "The remaining notes are on the crystal's structure and ground state.", "r²SCAN can give a metal moments that are too large, or that the real one lacks, and can choose the wrong order."], "caution": "The crystal's structure or ground state is in some doubt; see the notes after the results.", "structure": {"cell": {"a": 4.862, "b": 4.852, "c": 9.715}, "sites": [["V", "2i", 0.2497, 0, 0], ["V", "2j", 0.2554, 0, 0.5], ["V", "2r", 0, 0.5, 0.1233], ["V", "2r", 0, 0.5, 0.3746], ["V", "4v", 0.5, 0.2517, 0.2554], ["Au", "1f", 0.5, 0.5, 0], ["Au", "2q", 0, 0, 0.25], ["Ge", "1h", 0.5, 0.5, 0.5]], "relaxed_in": "r²SCAN", "starting_structure": "a calculated one from the Alexandria database"}, "values": {"mean_charges_e": {"V": 0.63, "Au": -2.03, "Ge": -1.42}, "charges_of_unlike_sites_e": {"V1": 0.68, "V2": 0.58, "V3": 0.71, "V4": 0.55, "V5": 0.62}, "mean_basin_volumes_Å3": {"V": 11.8, "Au": 22.7, "Ge": 19.3}}, "ground_state": {"method": "r²SCAN", "program": "our DFT code", "energy_above_hull_meV_per_atom": 5, "magnetic_order": "antiferromagnetic", "kind_of_order_is_decided_in_this_method": false}, "notes_on_the_results": {"notes": ["The remaining notes are on the crystal's structure and ground state.", "The magnetic order is undecided, since the lowest states are too close to rank with confidence.", "In its magnetic order, a distortion strains the crystal by up to 0.2% and shifts atoms by up to 0.05 Å, which is averaged out in the structure that is given."]}, "run_times": {"this_property": ["Our DFT code, r²SCAN single point with Bader charges (16 atoms, 384 k-points, spin-polarised): 25 min on 16 vCPUs (Intel Xeon)."]}}